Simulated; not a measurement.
{"property": "adsorption energy", "adsorbate": "SiMe3(OEt)", "adsorbate_name": "ethoxytrimethylsilane", "adsorbate_formula": "C5H14OSi", "surface": "bare α-MoO₃(010)", "series": ["Adsorption of trimethylsilyl compounds, Me3SiX, on bare α-MoO₃(010), changing the group X", "Adsorption of SiMe3(OEt) on bare oxides, changing the oxide"], "definition": "The energy of the slab with one adsorbate, less those of the relaxed clean slab and the free adsorbate, so that a negative one means binding. It has no zero-point, thermal or spin–orbit term.", "method": "Plane-wave PAW DFT, with a dipole correction and Gaussian smearing of 0.01 eV, extrapolated to none. r²SCAN+rVV10 relaxed the slabs at a cutoff of 570 eV with a shifted 2×2 mesh. rev-vdW-DF2, RPBE-D3 and HSE06-D3 are self-consistent single points on those structures, at 510 eV. D3 is the dftd3 library's, with zero damping for RPBE and Becke–Johnson damping for HSE06. The free adsorbate is in a box, at Γ, relaxed from a conformer that the learned potential OrbMol chose. The DFT code's cutoffs are the middle of a smooth edge, and its single points have its search for lower electronic states. The slab's runs have no spin, and that with the adsorbate was tested for a magnetic state. This state may have a partly filled band, so it and the clean slab also had single points with a shifted 4×4 mesh. Those move its energy in r²SCAN+rVV10 only by 0.00 eV, and the first mesh's values are kept.", "slab": "The slab was cut from the bulk crystal, with one double layer of octahedra, of which the lower Mo and two in three of their O are held. Its cell has 54 O and 18 Mo, and one adsorbate on one side, which is 0.77 per nm².", "search": "The learned potential PET-MAD with D3 and another learned potential proposed poses from 240 starts and 48 further moves. DFT took a few steps in 13 trials, and went on to relax 7. The search was for the whole molecule, and didn't look for its reactions, whose products may lie much lower. Starts were put in contact, so a barrier may lie between the gas and a structure here.", "known_errors": "Against 25 measured energies of small molecules on bare MgO, TiO₂ and ZnO, r²SCAN+rVV10 passed our check. It missed them by 0.12 eV on average (20% of their mean), always binding too strongly, and changes between like cases by 0.08 eV (23%). The other methods' errors in the energies were 9% in rev-vdW-DF2, 17% in RPBE-D3, 24% in HSE06-D3 and 19% in ωB97M-V. None of those adsorbates had Si, so this case counts as unchecked. In 76 adsorptions of molecules on silicon and, less often, its oxide and nitride, mostly weak ones, the mean differences from our values corrected to CCSD(T) were 8% (0.05 eV) for r²SCAN+rVV10, 10% for rev-vdW-DF2, 12% for ωB97M-V, 15% for RPBE-D3 and 17% for HSE06-D3. In 70 random cases, two searches that were at least as thorough as this one differed by over 0.05 eV in five (by up to 1.2 eV, or about 50%), and in a sixth only one of them found a minimum with the molecule whole. So a lower structure is missed in a few per cent or more. In 25 cases, 1.3 to 2 times the area moved the energy by 0.02 eV on average (1%), and 0.19 at most. In 27 cases on nine crystalline faces, a slab half as thick again moved it by 0.01 eV on average (1%) and 0.08 at most, but on rutile TiO₂(110) the thickness moved it by up to 0.3 eV (12%).", "notes": ["The face's indices are those of the setting Pbnm. The slab is one sheet, which is too thin for a step that removes Mo."], "doubts": ["Some of these results are doubtful; see the notes after them."], "adsorption_energy_eV": {"r²SCAN+rVV10": -0.4, "rev-vdW-DF2": -0.31, "RPBE-D3": -0.37, "HSE06-D3": -0.46}, "agreement": "The 4 functionals agree on the sign. They span 0.15 eV, or 38% of r²SCAN+rVV10's value.", "lower_product_from_another_start": {"about": "So in r²SCAN+rVV10 the whole adsorbate is at best metastable. The barrier to this wasn't calculated and may be high, and other products may lie lower.", "binding": "It is split into C4H11OSi (bonded to the surface's O) and CH3O (with O from the slab, with no bond to the surface). Within the adsorbate 1 Si–C bond opened. Within the slab 1 Mo–O bond opened.", "energy_from_the_same_zero_eV": {"r²SCAN+rVV10": -0.96, "rev-vdW-DF2": -0.65, "RPBE-D3": -0.39, "HSE06-D3": -1.11}}, "in_r²SCAN+rVV10": {"geometry": {"about": "A bond here is a distance within 0.4 Å of the sum of two covalent radii, or 0.3 Å with H.", "binding": "No atom of it is within bonding distance of the surface, and it has no ordinary hydrogen bond.", "pair_that_comes_nearest_to_a_bond_ang": {"adsorbate H to surface O": 2.63}, "height_of_its_lowest_C_over_the_outermost_O_ang": 1.83, "largest_move_in_the_slab_but_for_H_ang": {"O": 0.07}, "shortest_distance_to_its_periodic_images_ang": 5.7}, "parts_of_the_energy_eV": {"straining_the_slab": 0.01, "straining_the_adsorbate": 0.01, "between_its_periodic_images_without_the_slab": 0.0, "joining_the_two_in_those_shapes": -0.42}, "rVV10's_term_within_the_whole_eV": -0.35, "bader_charges_e": {"net_on_the_adsorbate's_atoms": 0.05}, "dipole_of_the_free_adsorbate_debye": 0.93, "shift_of_the_vacuum_level_on_adsorption_eV": -0.2, "structure": {"about": "In Å, from the slab's nearest atom, with z along the outward normal.", "cell_ang": [[11.036, 0.0, 0.0], [0.0, 11.71, 0.0], [0.0, 0.0, 30.0]], "adsorbate": ["Si 0.72 -1.45 3.04", "C 1.18 -1.99 4.76", "H 1.15 -3.08 4.87", "H 2.19 -1.67 5.02", "H 0.50 -1.56 5.50", "C 1.93 -2.22 1.83", "H 2.97 -1.95 2.06", "H 1.72 -1.89 0.81", "H 1.87 -3.31 1.86", "C -1.03 -1.94 2.62", "H -1.73 -1.46 3.31", "H -1.29 -1.63 1.61", "H -1.16 -3.02 2.69", "C 1.90 2.18 2.20", "C 1.96 0.95 3.08", "O 0.77 0.19 2.92", "H 1.84 1.89 1.14", "H 1.01 2.77 2.43", "H 2.78 2.80 2.33", "H 2.84 0.35 2.81", "H 2.07 1.24 4.13"], "nearest_atoms_of_the_slab": ["O 0.00 0.00 0.00", "O -0.01 -3.96 0.00", "O 3.77 -3.97 0.00", "O 3.74 3.91 0.00", "O 0.02 3.92 0.00", "O 3.74 0.01 0.02", "O 0.04 -2.02 -1.85", "O -3.63 -0.02 0.00", "O 3.72 -2.02 -1.84", "O 1.88 -0.15 -2.17", "O 0.04 1.89 -1.88", "Mo 0.03 -3.76 -1.66", "O 3.71 1.88 -1.88", "Mo 0.03 0.15 -1.66", "O -3.64 -3.92 0.00", "Mo 3.72 -3.76 -1.66", "O 1.88 -4.05 -2.18", "Mo 3.72 0.15 -1.64", "O 1.88 3.75 -2.18"]}}, "orbital_levels_from_the_vacuum_eV": {"about": "A thin slab's edges differ from a thick crystal's, and may be those of either face. An empty level within 1.2 eV of the vacuum is left out.", "r²SCAN+rVV10": {"clean_slab_over_the_whole_zone": {"highest_filled": -8.9, "lowest_empty": -6.58}, "free_adsorbate": {"highest_filled": -6.39}, "clean_slab_on_the_mesh": {"highest_filled": -9.01, "lowest_empty": -6.4}, "with_the_adsorbate_on_the_mesh": {"highest_filled": -6.42, "lowest_empty": -6.19, "shares_of_those_on_the_adsorbate": [0.99, 0.0]}}, "HSE06": {"clean_slab_over_the_whole_zone": {"highest_filled": -9.62, "lowest_empty": -6.35}, "free_adsorbate": {"highest_filled": -7.18}, "clean_slab_on_the_mesh": {"highest_filled": -9.74, "lowest_empty": -6.15}, "with_the_adsorbate_on_the_mesh": {"highest_filled": -7.17, "lowest_empty": -5.99, "shares_of_those_on_the_adsorbate": [0.99, 0.0]}}}, "notes_on_the_results": {"doubts": ["With the adsorbate the slab has little or no gap in r²SCAN+rVV10, so the energy may depend more than usual on the cell, the mesh and the functional."]}, "runs_below": "They are those on the slab with its adsorbate, and any that ran out of memory. The references' had like inputs, and are left out with their warnings. The first steps were stopped after six on purpose, which the DFT code can call a failure.", "run_times": ["run in the DFT code that needed more memory, 4 runs: 29 to 2,767 s each on 8 vCPUs (AMD EPYC, Intel Xeon).", "relaxations with a learned potential, and not DFT (93 atoms): 45 s on one shared H100.", "search for poses with the learned potential PET-MAD-S 1.6.0 and D3 (93 atoms): 1,081 s on 16 vCPUs (Intel Xeon).", "r²SCAN+rVV10 first steps from several poses in the DFT code, 4 runs (93 atoms): 467 to 2,766 s each on 8 vCPUs (AMD EPYC, Intel Xeon).", "r²SCAN+rVV10 relaxation, 8 runs (93 atoms): 87 to 2,006 s each on 8 vCPUs (AMD EPYC, Intel Xeon).", "r²SCAN+rVV10 single point, 5 runs (93 atoms): 254 to 2,466 s each on 16 vCPUs (AMD EPYC, Intel Xeon).", "rev-vdW-DF2 and RPBE single points (93 atoms): 87 s on 8 vCPUs (AMD EPYC).", "HSE06 single point (93 atoms): 616 s on 16 vCPUs (AMD EPYC).", "rev-vdW-DF2 and RPBE single points (93 atoms): 864 s on 16 vCPUs (Intel Xeon).", "run in the DFT code that needed more memory, 2 runs: 1,252 to 1,677 s each on 16 vCPUs (AMD EPYC).", "HSE06 single point (93 atoms): 853 s on 32 vCPUs (AMD EPYC).", "ωB97M-V single point (93 atoms): 4,743 s on 32 vCPUs (Intel Xeon)."]}